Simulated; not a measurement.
{"formula": "Lu3NbO7", "space_group": "P-1", "property": "spin–orbit splittings at the band edges", "method": {"name": "r²SCAN with spin–orbit coupling", "program": "dft", "known_error": "In our tests on 11 semiconductors with no atom heavier than tellurium, r²SCAN's split-off energies were typically 5% under the measured ones (in Carrier and Wei, arXiv:cond-mat/0403409), while its gaps are usually too narrow, and its spin splittings have had only one test against measurement (Sakano et al., arXiv:1205.3005)."}, "notes": ["The bands, and so the gap, were made self-consistent with spin–orbit coupling, with no atom moved.", "The crystal has an inversion, which with time reversal keeps every level twofold, so no band's spins are split.", "r²SCAN puts lutetium's filled 4f level too high, so it may form the valence top here or mix into it, where a real crystal's doesn't.", "Coordinates of k are in the reciprocal axes of the conventional cell.", "The remaining notes are on the crystal's structure and ground state.", "In a wide-gap oxide of Ti, V, Nb, Ta, Mo or W, the gap in r²SCAN is typically 0 to 15% below the measured edge of absorption, by our tests."], "structure": {"cell": {"a": 6.228, "b": 6.35, "c": 7.438, "alpha": 73.33, "beta": 89.55, "gamma": 82.2}, "sites": [["Lu", "2i", 0.2651, 0.4609, 0.3851], ["Lu", "2i", 0.2675, 0.4527, 0.8953], ["Lu", "2i", 0.4539, 0.993, 0.749], ["Nb", "1a", 0, 0, 0], ["Nb", "1b", 0, 0, 0.5], ["O", "2i", 0.0729, 0.6614, 0.1104], ["O", "2i", 0.0789, 0.6765, 0.5447], ["O", "2i", 0.0963, 0.9482, 0.7641], ["O", "2i", 0.2937, 0.0687, 0.0204], ["O", "2i", 0.2948, 0.0742, 0.4467], ["O", "2i", 0.4441, 0.3463, 0.6661], ["O", "2i", 0.4632, 0.36, 0.1592]], "relaxed_in": "r²SCAN", "starting_structure": "a guess, made by putting other elements into another crystal's structure, and relaxing or resizing it with learned potentials"}, "values": {"r²SCAN_gap_without_the_coupling_eV": 3.07, "r²SCAN_gap_with_the_coupling_eV": 2.96, "valence_top_at": "Γ", "conduction_bottom_at": "zone-boundary point k = (0.5, 0, 0)", "valence_spin_splitting_meV": 0, "valence_spin_splitting_coefficient_α_eV_Å": 0, "conduction_spin_splitting_meV": 0, "conduction_spin_splitting_coefficient_α_eV_Å": 0}, "measured": ["Measured on Lu3NbO7 (alloy, Fm-3m): band gap 3.8 eV (absorption edge in optical transmission)."], "ground_state": {"method": "r²SCAN", "program": "dft", "energy_above_hull_meV_per_atom": 27, "magnetic_order": "none"}, "notes_on_the_results": {"notes": ["Without the coupling, neither edge is a threefold level that lies clear of the other bands, so no split-off energy is given."]}, "run_times": {"this_property": ["r²SCAN+SOC single point with band energies (22 atoms, 36 k-points, with a search for the band edges over many further k-points): 31 s on 16 vCPUs (AMD EPYC)."]}}